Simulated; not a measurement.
{"material": "amorphous In₆₄Ga₃₆ oxide", "nominal_atomic_percent": {"Ga": 14.4, "In": 25.6, "O": 60.0}, "how_its_cells_were_made": "The learned potential PET-MAD-S 1.6 cooled 6 melts of about 100 atoms (starting temperature 3200 to 3600 K) at 71 to 240 K/ps, with its pressure corrected to DFT's, to 45% of their starting temperature, and then to 300 K in a few ps. VASP, in r²SCAN+rVV10 without spin, then relaxed each glass's atoms and volume at 0 K. Springs kept the hot anions from pairing. So fast a quench leaves more disorder than a real glass has, and the composition may really crystallise or unmix.", "cell": "Number 4 of 6. One cell's values scatter about the glass's.", "atoms_in_the_cell": {"Ga": 15, "In": 25, "O": 60}, "structure": {"method": "A learned potential's quench, last relaxed in r²SCAN+rVV10 by our DFT code.", "cubic_cell_side_angstrom": 10.876, "positions_angstrom": {"Ga": [[8.34, 1.93, 6.7], [6.01, 4.71, 0.23], [4.49, 10.82, 2.58], [3.66, 5.87, 2.19], [5.87, 7.28, 7.75], [0.6, 5.97, 8.78], [4.1, 4.23, 8.54], [1.2, 10.16, 3.2], [6.52, 4.67, 6.77], [10.07, 1.95, 4.02], [1.15, 7.64, 5.37], [3.45, 2.86, 0.77], [1.06, 9.69, 10.6], [5.99, 10.13, 7.32], [0.56, 4.49, 0.46]], "In": [[4.96, 3.02, 3.54], [6.24, 1.99, 9.27], [3.38, 0.63, 5.39], [9.95, 5.16, 5.8], [8.86, 7.89, 7.89], [1.4, 4.15, 3.54], [7.12, 0.07, 4.4], [8.96, 4.08, 8.93], [3.38, 5.33, 5.71], [7.87, 2.07, 1.54], [6.01, 8.05, 1.96], [5.64, 9.32, 10.14], [10.38, 10.41, 5.97], [1.02, 2.91, 6.94], [8.87, 7.77, 4.17], [4.85, 7.98, 4.73], [8.86, 9.83, 1.06], [8.54, 6.57, 0.32], [2.83, 8.77, 7.56], [0.12, 1.65, 0.72], [3.1, 6.92, 10.21], [9.76, 0.41, 9.05], [7.13, 5.2, 3.52], [2.99, 0.8, 8.9], [0.45, 7.27, 1.89]], "O": [[4.93, 9.83, 1.07], [4.53, 7.95, 8.94], [8.51, 1.69, 4.85], [2.95, 10.4, 3.65], [4.23, 6.17, 3.87], [0.9, 0.8, 9.82], [1.83, 5.66, 2.19], [4.05, 1.63, 1.96], [9.76, 6.54, 9.27], [10.35, 3.35, 10.35], [0.7, 10.57, 1.48], [8.23, 1.99, 8.63], [0.39, 0.55, 4.3], [10.21, 5.63, 1.2], [7.44, 6.32, 7.35], [9.38, 9.84, 7.64], [6.77, 5.89, 1.49], [3.07, 7.53, 5.81], [3.66, 2.58, 9.82], [10.12, 9.43, 10.25], [1.61, 3.13, 1.36], [5.9, 4.4, 5.06], [1.88, 7.14, 8.36], [5.55, 9.52, 3.55], [6.38, 2.85, 0.22], [3.1, 3.45, 4.49], [6.92, 3.25, 2.88], [8.82, 9.71, 4.73], [4.39, 4.24, 1.65], [2.33, 1.36, 6.99], [5.3, 0.21, 9.01], [9.89, 2.49, 2.31], [4.55, 5.22, 10.02], [6.96, 0.57, 6.53], [2.58, 9.75, 9.45], [0.1, 3.32, 4.96], [1.66, 5.27, 10.13], [5.98, 8.49, 6.32], [1.24, 9.33, 6.23], [7.32, 8.44, 0.35], [7.63, 0.15, 2.34], [1.6, 8.04, 0.41], [4.88, 5.74, 7.21], [6.82, 7.29, 3.8], [8.3, 3.87, 6.77], [4.25, 7.19, 1.12], [9.33, 8.03, 2.05], [5.63, 3.37, 7.88], [10.25, 1.48, 7.07], [0.75, 8.39, 3.66], [9.0, 0.89, 0.14], [1.2, 5.74, 5.1], [7.54, 5.1, 10.02], [10.75, 4.57, 7.7], [6.96, 8.89, 8.53], [2.66, 4.2, 7.39], [10.07, 7.32, 6.08], [9.09, 5.66, 4.02], [5.13, 1.07, 4.3], [4.13, 10.28, 6.87]]}}, "density": {"method": "The volume that VASP's r²SCAN+rVV10 gave after the learned potential's quench.", "known_error": "It was 4% from the measured density (root mean square) in 45 oxide glasses and dense films.", "g_per_cm3": 6.29}, "thermal_conductivity": {"method": "Calculated by the harmonic theory of Allen and Feldman, in r²SCAN+rVV10 without spin, by our plane-wave PAW DFT code. That relaxed the cell's atoms again at its volume, to 0.003 eV/Å, and found its force constants by perturbation theory, at 500 eV and Γ. They were interpolated to 4×4×4 wavevectors, with the long-ranged forces of the Born charges. A mode's diffusivity sums its couplings to the others by the heat flux, and we gave that sum's delta function a Gaussian's standard deviation of 1 meV, which is four spacings of the lower half of the modes. The modes have Bose–Einstein statistics, and the structure is frozen at every temperature. Anharmonicity, the long free paths of sound waves, any electrons' heat and a film's interfaces are left out.", "known_error": "It usually reads low, and it failed its check on films. For about 55 bulk oxide glasses at room temperature, it gave a median 0.8 of the measured value, and 0.65 to 1.1 for eight in ten. About a quarter of those were measured as diffusivities, which we multiplied by our own heat capacities. For 19 oxide and nitride films the median was 0.8 too, but that range was 0.5 to 1.6, and it predicted the changes between one laboratory's films no better than assuming none. In–Zn and In–Ga–Zn oxides read 0.45 to 0.75, and no oxide of Hf or Zr could be checked. Other temperatures are nearly unchecked, and the cold values can be much lower still, as Si₃N₄'s was at 100 K.", "at_300_k_w_per_m_k": 0.813, "along_x_y_and_z_at_300_k_w_per_m_k": [0.756, 0.85, 0.833], "by_temperature_w_per_m_k": {"100 K": 0.464, "150 K": 0.607, "200 K": 0.703, "250 K": 0.768, "300 K": 0.813, "400 K": 0.867, "500 K": 0.896, "600 K": 0.913}}, "dielectric_response": {"method": "Perturbation theory in r²SCAN+rVV10 by our DFT code, on a shifted 2×2×2 mesh, with the ions' part from the harmonic modes at Γ. One soft mode can dominate that part in a cell.", "known_error": "These weren't themselves checked against measurements. In 356 oxide cells both constants were a median 2% above those of a method in VASP, whose static constant erred by about 25% against measured oxides. That one was 1.6 to 1.8 times too high for five of nine films with much La or Zr, and only 0.4 to 0.6 of the four highest measured constants, those of Nb₂O₅, SrTa₂O₆, LaLuO₃ and a bismuth borate.", "electronic_dielectric_constant": 4.21, "static_dielectric_constant": 14.7, "mean_born_charges_e": {"Ga": 2.97, "In": 3.25, "O": -2.1}}, "notes_on_the_results": {"remarks": ["1 of the 6 melts showed Bragg peaks at first, and ended amorphous only when cooled again, faster."]}, "run_times": ["r²SCAN+rVV10 relaxation, perturbation theory with a field and Allen–Feldman sums in our DFT code (100 atoms): 641 s on 16 vCPUs (AMD EPYC)."]}